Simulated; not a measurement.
{"formula": "SrMn2(P2O7)2", "space_group": "P-1", "property": "refractive index and optical absorption", "method": {"name": "r²SCAN+U by independent particles, moved to HSE06's gap, without excitons, local fields, phonons or spin–orbit coupling", "program": "dft", "known_error": "We have no test on magnets, and in our tests on 54 other crystals with direct gaps over 1.2 eV, it missed the refractive index measured below the gap by 3% on average."}, "notes": ["In a magnet one shift for all transitions is crude, and those within an ion's own shell, which colour many such crystals, are missing.", "The onsets share the error of HSE06's gap. In our tests on 44 magnetic insulators of 3d metals, HSE06 missed the measured gap, mostly an edge of absorption, by 0.7 eV on average, and was usually too wide.", "The remaining notes are on the crystal's structure and ground state.", "In our tests on oxides, the gap in r²SCAN with a U missed measured ones by 0.5 eV on average, and was about as often too wide as too narrow.", "r²SCAN+U can choose the wrong magnetic order, or give one to a crystal that really has none."], "values": {"refractive_index_at_long_wavelengths": 1.72, "electronic_permittivity": 2.96, "refractive_index_at_589_nm": 1.75, "refractive_index_at_589_nm_by_polarisation": {"at 42° from b": 1.68, "at 55° from a": 1.76, "at 45° from a": 1.82}, "birefringence_at_long_wavelengths": 0.114, "birefringence_at_589_nm": 0.139, "abbe_number": 28, "onset_of_direct_absorption_at_1_per_μm_eV": 3.26, "onset_above_band_gap_eV": 0.08, "onset_of_direct_absorption_at_10_per_μm_eV": 4.31, "direct_absorption_at_589_nm_per_μm": 0, "efficiency_of_an_ideal_solar_cell_0.5_μm_thick_by_direct_absorption_percent": 2.1}, "structure": {"cell": {"a": 4.778, "b": 7.194, "c": 7.952, "alpha": 87.02, "beta": 85.25, "gamma": 71.01}, "sites": [["Sr", "1a", 0, 0, 0], ["Mn", "1b", 0, 0, 0.5], ["Mn", "1e", 0.5, 0.5, 0], ["P", "2i", 0.0285, 0.3776, 0.241], ["P", "2i", 0.3933, 0.2249, 0.7042], ["O", "2i", 0.0975, 0.1877, 0.342], ["O", "2i", 0.1162, 0.6459, 0.9195], ["O", "2i", 0.1875, 0.1025, 0.7122], ["O", "2i", 0.2005, 0.4503, 0.6556], ["O", "2i", 0.3116, 0.428, 0.1991], ["O", "2i", 0.3731, 0.8161, 0.4424], ["O", "2i", 0.4882, 0.7757, 0.1228]], "relaxed_in": "r²SCAN+U (U = 1.7 eV on Mn)", "starting_structure": "a guess, made by putting other elements into another crystal's structure, and relaxing or resizing it with learned potentials"}, "ground_state": {"method": "r²SCAN+U", "program": "dft", "energy_above_hull_meV_per_atom": 0, "magnetic_order": "antiferromagnetic"}, "notes_on_the_results": {"notes": ["Every transition is moved up by 1.56 eV, which makes the least direct gap 3.18 eV, as in HSE06. That is also its band gap.", "The transition across r²SCAN+U's least direct gap is forbidden or nearly so: its Kane energy 2|p|²/m is under 0.01 eV. No transition at that point up to 3.0 eV higher has a mean Kane energy of 1 eV.", "Some polarisation reaches 1 per μm at 3.22 eV, and at 4.26 eV all of them do, a spread of 1.04 eV.", "Up to 10 eV, the mean ε₂, smoothed, has 5 peaks, of which the lowest in energy and the most prominent are 0.30 at 3.4 eV, 0.95 at 4.4 eV, 0.77 at 5.1 eV and 1.5 at 6.9 eV.", "Sunlight (AM1.5G) offers 1.1 mA/cm² above the band gap of 3.18 eV, of which a film 500 nm thick on a mirror, with no reflection at its front, absorbs 0.8. With only the radiative loss of a perfect absorber with that gap, a film's efficiency would be 2.1%."]}, "run_times": {"this_property": ["HSE06 single point with band energies (42 atoms, 20 k-points, bands at 4 k-points, spin-polarised): 13 min on 32 vCPUs (AMD EPYC).", "r²SCAN+U single point with independent-particle optics, 2 runs (42 atoms, 84 k-points, spin-polarised): 58 s (1 k-point for the optics, 88 empty bands) and 2.2 h (145 empty bands) on 16 vCPUs.", "Together these used 42 vCPU-hours."]}}